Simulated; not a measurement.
{"material": "P-62m TaN(11-20) on Pm-3m ScPt₃(100)", "family": "joints between two conductors", "design": {"substrate": "ScPt3", "film": "TaN", "fit": 1}, "method": "One abrupt interface between two stoichiometric slabs in vacuum, at 0 K, with the film strained to the substrate. Indices are on the axes of each space group's standard setting. Each crystal was relaxed beforehand in r²SCAN+rVV10 in VASP. The learned potential PET-MAD ranked its faces and endings, and with D3 chose the arrangement, and but for magnetic metals and some other magnets set the film's thinning and inner displacements and each slab's far face, which DFT holds as they are. r²SCAN+rVV10 in our DFT code (PAW, 480 eV, dipole correction) relaxed up to 6 Å on each side of the interface, and the same atoms of each slab alone, for up to three pairs of endings. The values are those of the pair with the highest work of separation less the cost of its two cuts, which is the potential's less what the bare slabs gain in DFT. That pair's bare film is then compared, by its shape, with a table, made once beforehand, of the substrates that this library's calculations relaxed for the same cut of its face. Here the most like of them lies clearly above the lowest in a cell that tiles this one, of those with no more paired anions. So the film is also started from that lowest slab, strained to fit, and relaxed and run in the same way as the search's. It ends 0.34 J/m² lower, so the work of separation, the film's bare levels and the contact potential are that film's.", "check_against_measurements": {"summary": "The works were compared with published values for 30 pairs. The 6 pairs of solid elements, whose values rest on estimated surface energies, were 0.27 J/m² off (root mean square), but the 24 of a metal on a carbide, nitride or boride, mostly measured as liquid drops and then raised by 28% (the median by which the solid metals' calculated surface energies exceed their liquids' measured surface tensions), were 1.3 J/m² too high on average, and their differences hardly beat predicting none (1.15 against 1.26 J/m²). The work functions of 41 faces, nearly all of elements, were 0.31 eV off, and 0.11 eV too low on average. Works between other compounds, and the distance, are unchecked. About a fifth of the library was added after this comparison: most of its magnets, ordered alloys and semimetals, every crystal of over 24 atoms, and those with Pr, Nd or a noble gas.", "properties": {"work of separation": {"bar": "missed, with an error in a change of 1.18 J/m², against a bar of 0.45 and 1.44 for predicting no change", "least_change_taken_as_resolved": "1.45 J/m²"}, "contact potential": {"bar": "missed, with an error in a change of 0.41 eV, against a bar of 0.30 and 0.82 for predicting no change", "least_change_taken_as_resolved": "0.45 eV"}}}, "warnings": ["Nothing tests how far the two crystals would react in time, or whether this interface could be grown. Other faces, endings or oxygen contents can give very different values."], "caution": "Some of these results are doubtful; see the notes after them.", "substrate": {"formula": "ScPt3", "space_group": "Pm-3m", "lattice_lengths_A": [3.973, 3.973, 3.973], "face": "(100)", "cells_in_the_ending": 1, "outer_planes_before_relaxing": "ScPt, Pt₂ at 2.0 Å", "on_the_relaxed_bare_face": "each element's outermost atom lies at a depth of 0.0 Å for Sc and 0.1 Å for Pt", "bare_work_function_eV": 4.65}, "film": {"formula": "TaN", "space_group": "P-62m", "lattice_lengths_A": [5.193, 5.193, 2.905], "face": "(11-20)", "cells_in_the_ending": 1, "outer_planes_before_relaxing": "N₂, N at 0.5 Å, Ta₃ at 1.0 Å, N₂ at 2.6 Å", "on_the_relaxed_bare_face": "each element's outermost atom lies at a depth of 0.0 Å for N and 0.6 Å for Ta", "note": "The lattice lengths are the unstrained crystal's, and the bare levels the strained film's.", "bare_work_function_eV": 5.13}, "fit": "3 cells of TaN(11-20) on 5 of ScPt₃(100), with [1-100] along [012], in 78.9 Å² and 150 atoms; the film is strained by +1.9% and −1.2% in the plane and +0.1% along its normal", "values": {"work_of_separation_J_per_m2": null, "shortest_distance_across_A": 2.08, "contact_potential_eV": 0.48}, "standard_errors": {}, "definitions": {"work_of_separation_J_per_m2": "The energy to part the interface into two relaxed slabs, with the film still strained.", "shortest_distance_across_A": "The shortest distance between an atom of the substrate and one of the film.", "contact_potential_eV": "The film's work function less the substrate's, on the bare faces that join."}, "search": ["ScPt₃ ends, before relaxing and in one cell of its face, in ScPt, Pt₂ at 2.0 Å", "TaN ends, before relaxing and in one cell of its face, in N₂, N at 0.5 Å, Ta₃ at 1.0 Å, N₂ at 2.6 Å"], "other_endings": ["with ScPt₃ ending in Pt₂, ScPt at 2.0 Å, the search's own cells rank 0.72 J/m² behind in the same DFT, and that pair was taken no further"], "bonding": "shortest distance across 2.08 Å (N–Sc, the film's atom first); contacts within 1.17 times their covalent radii and 0.7 Å of both atoms' shortest: N–Sc 10.1 per nm² at 2.08–2.68 Å, N–Pt 6.3 per nm² at 2.09–2.17 Å, Ta–Sc 2.5 per nm² at 3.16 Å", "structure": {"cell_A": [[3.973, 7.947, 0.0], [-7.947, 3.973, 0.0], [0.0, 0.0, 38.4]], "symbols": "Pt Pt Sc Pt Pt Pt Sc Pt Pt Pt Sc Pt Pt Pt Sc Pt Pt Pt Sc Pt Pt Pt Sc Pt Pt Pt Sc Pt Pt Pt Sc Pt Pt Pt Sc Pt Pt Pt Sc Pt Pt Pt Sc Pt Pt Pt Sc Pt Pt Pt Sc Pt Pt Pt Sc Pt Pt Pt Sc Pt Ta Ta Ta N N N Ta Ta Ta N N N Ta Ta Ta N N N Ta Ta Ta N N N Ta Ta Ta N N N Ta Ta Ta N N N Ta Ta Ta N N N Ta Ta Ta N N N Ta Ta Ta N N N Ta Ta Ta N N N Ta Ta Ta N N N Ta Ta Ta N N N Ta Ta Ta N N N Ta Ta Ta N N N Ta Ta Ta N N N", "substrate_atoms": 60, "positions_from_the_learned_potential_A": [[-3.97, 5.96, 7.66], [-1.99, 3.97, 7.66], [-3.97, 3.97, 9.51], [-1.99, 5.96, 9.57], [-3.97, 5.96, 11.54], [-1.99, 3.97, 11.54], [-3.96, 3.96, 13.48], [-1.96, 5.94, 13.51], [-3.96, 5.93, 15.43], [-1.98, 3.95, 15.55], [-4.07, 3.96, 17.53], [-2.03, 6.01, 17.49], [-3.97, 9.93, 7.66], [-1.99, 7.95, 7.66], [-3.97, 7.95, 9.51], [-1.99, 9.93, 9.57], [-3.97, 9.93, 11.54], [-1.99, 7.95, 11.54], [-3.97, 7.95, 13.47], [-1.98, 9.94, 13.5], [-3.99, 9.96, 15.44], [-1.99, 7.93, 15.43], [-3.97, 7.95, 17.31], [-2.03, 9.95, 17.34], [-0.0, 1.99, 7.66], [-5.96, 3.97, 7.66], [-7.94, 3.97, 9.51], [-5.96, 5.96, 9.57], [-0.0, 1.99, 11.54], [-5.96, 3.97, 11.54], [-0.01, 0.01, 13.48], [-5.97, 5.95, 13.5], [-0.03, 1.98, 15.5], [-5.96, 3.97, 15.5], [-7.85, 3.99, 17.52], [-5.92, 5.95, 17.34], [-0.0, 5.96, 7.66], [1.99, 3.97, 7.66], [0.0, 3.97, 9.51], [1.99, 5.96, 9.57], [-0.0, 5.96, 11.54], [-5.96, 7.95, 11.54], [-0.02, 3.97, 13.5], [1.96, 5.98, 13.51], [0.0, 5.96, 15.59], [1.99, 3.99, 15.43], [0.1, 3.97, 17.43], [2.03, 5.91, 17.5], [-0.0, 9.93, 7.66], [1.99, 7.95, 7.66], [0.0, 7.95, 9.51], [-1.99, 1.99, 9.57], [-0.0, 9.93, 11.54], [1.99, 7.95, 11.54], [0.02, 7.94, 13.5], [-1.99, 1.99, 13.51], [-3.94, 1.99, 15.5], [1.99, 7.97, 15.55], [-0.1, 7.95, 17.43], [-2.0, 1.99, 17.6], [0.01, 5.98, 30.74], [0.01, 2.67, 30.37], [2.66, 7.96, 30.36], [-1.98, 2.0, 30.49], [-0.69, 4.57, 29.54], [0.72, 7.38, 29.53], [-1.98, 1.99, 28.11], [1.99, 6.63, 27.94], [0.67, 3.99, 27.94], [0.01, 5.97, 27.38], [1.24, 8.43, 26.99], [-1.22, 3.51, 26.99], [0.0, 5.97, 25.39], [0.01, 2.65, 25.38], [2.65, 7.95, 25.38], [-1.98, 1.99, 24.83], [-0.77, 4.4, 24.35], [0.78, 7.53, 24.35], [-1.98, 1.99, 22.8], [1.98, 6.62, 22.78], [0.68, 3.97, 22.78], [0.0, 5.96, 22.18], [1.18, 8.39, 21.81], [-1.18, 3.53, 21.81], [0.0, 5.96, 20.15], [0.01, 2.61, 20.22], [2.6, 7.92, 20.24], [-1.98, 1.98, 19.68], [-0.74, 4.34, 19.3], [0.74, 7.57, 19.3], [-5.28, 8.63, 30.74], [-5.29, 5.32, 30.37], [-2.64, 10.61, 30.36], [-7.27, 4.65, 30.49], [-5.99, 7.22, 29.54], [-4.58, 10.03, 29.53], [-7.28, 4.64, 28.11], [-3.31, 9.27, 27.94], [-4.62, 6.64, 27.94], [-5.29, 8.62, 27.38], [-4.06, 11.08, 26.99], [-6.52, 6.16, 26.99], [-5.29, 8.61, 25.39], [-5.29, 5.3, 25.38], [-2.65, 10.6, 25.38], [-7.28, 4.64, 24.83], [-6.07, 7.05, 24.35], [-4.52, 10.18, 24.35], [-7.28, 4.62, 22.78], [-3.31, 9.27, 22.76], [-4.63, 6.63, 22.76], [-5.3, 8.61, 22.17], [-4.08, 11.01, 21.76], [-6.49, 6.17, 21.75], [-5.31, 8.61, 20.1], [-5.28, 5.32, 20.12], [-2.66, 10.57, 20.12], [-7.33, 4.59, 19.58], [-6.13, 7.02, 19.14], [-4.58, 10.22, 19.16], [-2.64, 7.3, 30.74], [-2.64, 3.99, 30.37], [0.01, 9.29, 30.36], [-4.62, 3.33, 30.49], [-3.34, 5.89, 29.54], [-1.93, 8.71, 29.53], [-4.63, 3.32, 28.11], [-0.66, 7.95, 27.94], [-1.98, 5.31, 27.94], [-2.64, 7.29, 27.38], [-1.41, 9.75, 26.99], [-3.87, 4.83, 26.99], [-2.64, 7.29, 25.39], [-2.64, 3.98, 25.38], [0.0, 9.27, 25.38], [-4.63, 3.32, 24.83], [-3.42, 5.73, 24.35], [-1.87, 8.86, 24.35], [-4.63, 3.32, 22.78], [-0.67, 7.95, 22.78], [-1.98, 5.3, 22.78], [-2.64, 7.29, 22.17], [-1.45, 9.72, 21.75], [-3.85, 4.88, 21.76], [-2.64, 7.28, 20.1], [-2.6, 3.99, 20.24], [-0.01, 9.31, 20.22], [-4.59, 3.36, 19.59], [-3.36, 5.66, 19.16], [-1.82, 8.87, 19.14]], "relaxed_positions_A": [[-3.97, 5.96, 7.66], [-1.99, 3.97, 7.66], [-3.97, 3.97, 9.51], [-1.99, 5.96, 9.57], [-3.97, 5.96, 11.54], [-1.99, 3.97, 11.54], [-3.97, 3.96, 13.5], [-1.97, 5.94, 13.51], [-3.96, 5.93, 15.45], [-1.99, 3.96, 15.53], [-4.09, 3.94, 17.52], [-2.03, 6.02, 17.53], [-3.97, 9.93, 7.66], [-1.99, 7.95, 7.66], [-3.97, 7.95, 9.51], [-1.99, 9.93, 9.57], [-3.97, 9.93, 11.54], [-1.99, 7.95, 11.54], [-3.97, 7.95, 13.48], [-1.98, 9.94, 13.5], [-3.99, 9.96, 15.45], [-1.99, 7.93, 15.44], [-3.97, 7.95, 17.36], [-2.02, 9.94, 17.38], [0.0, 1.99, 7.66], [-5.96, 3.97, 7.66], [-7.94, 3.97, 9.51], [-5.96, 5.96, 9.57], [-0.0, 1.99, 11.54], [-5.96, 3.97, 11.54], [-0.01, 0.01, 13.5], [-5.96, 5.96, 13.5], [-0.02, 1.98, 15.49], [-5.96, 3.97, 15.5], [-7.83, 4.0, 17.52], [-5.93, 5.96, 17.38], [0.0, 5.96, 7.66], [1.99, 3.97, 7.66], [0.0, 3.97, 9.51], [1.99, 5.96, 9.57], [-0.0, 5.96, 11.54], [-5.96, 7.95, 11.54], [-0.01, 3.97, 13.51], [1.97, 5.97, 13.51], [-0.0, 5.96, 15.56], [1.99, 3.99, 15.44], [0.05, 3.99, 17.43], [2.03, 5.9, 17.53], [0.0, 9.93, 7.66], [1.99, 7.95, 7.66], [0.0, 7.95, 9.51], [-1.99, 1.99, 9.57], [-0.0, 9.93, 11.54], [1.99, 7.95, 11.54], [0.01, 7.94, 13.51], [-1.99, 1.99, 13.51], [-3.95, 1.99, 15.49], [1.99, 7.96, 15.53], [-0.05, 7.93, 17.43], [-1.99, 1.99, 17.58], [0.01, 5.97, 30.75], [0.01, 2.66, 30.38], [2.65, 7.96, 30.36], [-1.98, 2.0, 30.5], [-0.7, 4.56, 29.54], [0.71, 7.38, 29.54], [-1.98, 1.99, 28.12], [1.99, 6.62, 27.95], [0.67, 3.98, 27.95], [0.0, 5.96, 27.38], [1.23, 8.42, 26.99], [-1.22, 3.5, 26.99], [0.0, 5.96, 25.39], [0.0, 2.65, 25.38], [2.65, 7.94, 25.38], [-1.98, 1.99, 24.83], [-0.77, 4.4, 24.36], [0.78, 7.52, 24.36], [-1.99, 1.98, 22.81], [1.98, 6.62, 22.79], [0.67, 3.96, 22.79], [0.0, 5.96, 22.22], [1.19, 8.38, 21.81], [-1.18, 3.54, 21.81], [0.0, 5.96, 20.18], [0.01, 2.63, 20.22], [2.6, 7.93, 20.24], [-1.99, 1.99, 19.68], [-0.75, 4.34, 19.31], [0.75, 7.58, 19.31], [-5.29, 8.62, 30.75], [-5.29, 5.31, 30.38], [-2.64, 10.61, 30.36], [-7.28, 4.65, 30.5], [-6.0, 7.21, 29.54], [-4.59, 10.03, 29.54], [-7.28, 4.64, 28.12], [-3.31, 9.27, 27.95], [-4.63, 6.63, 27.95], [-5.29, 8.61, 27.38], [-4.07, 11.07, 26.99], [-6.52, 6.15, 26.99], [-5.3, 8.61, 25.39], [-5.3, 5.3, 25.38], [-2.65, 10.59, 25.38], [-7.28, 4.63, 24.83], [-6.07, 7.04, 24.36], [-4.52, 10.17, 24.36], [-7.28, 4.62, 22.79], [-3.31, 9.27, 22.77], [-4.63, 6.62, 22.77], [-5.3, 8.61, 22.2], [-4.1, 11.01, 21.78], [-6.49, 6.18, 21.77], [-5.3, 8.61, 20.14], [-5.29, 5.31, 20.15], [-2.65, 10.58, 20.15], [-7.34, 4.6, 19.62], [-6.11, 7.01, 19.18], [-4.57, 10.24, 19.19], [-2.64, 7.3, 30.75], [-2.64, 3.99, 30.38], [0.01, 9.28, 30.36], [-4.63, 3.32, 30.5], [-3.35, 5.89, 29.54], [-1.94, 8.7, 29.54], [-4.63, 3.31, 28.12], [-0.66, 7.94, 27.95], [-1.98, 5.3, 27.95], [-2.64, 7.29, 27.38], [-1.42, 9.75, 26.99], [-3.87, 4.83, 26.99], [-2.65, 7.28, 25.39], [-2.65, 3.97, 25.38], [-0.0, 9.27, 25.38], [-4.63, 3.31, 24.83], [-3.42, 5.72, 24.36], [-1.87, 8.85, 24.36], [-4.64, 3.32, 22.79], [-0.67, 7.95, 22.79], [-1.98, 5.3, 22.79], [-2.64, 7.29, 22.2], [-1.45, 9.71, 21.77], [-3.85, 4.88, 21.78], [-2.65, 7.28, 20.14], [-2.6, 3.99, 20.24], [-0.01, 9.29, 20.21], [-4.57, 3.34, 19.62], [-3.38, 5.65, 19.19], [-1.84, 8.88, 19.18]], "largest_force_eV_per_A": 0.038}, "notes_on_the_results": {"warnings": ["Alone, the slab of TaN has rearranged, moving an atom of Ta by 1.5 Å. Its bare levels are that slab's, and the work is measured against it.", "The joined cell is the search's own, and wasn't started again from the lower bare film, so it may not be the lowest. A lower one would have a higher work, and could have another line-up and dipole.", "The comparison with measurements had each search's own bare slabs and joined cell, so it doesn't test a work that is found this way."], "why_null": "Values of work_of_separation_J_per_m2 that aren't known to be sound are left out."}, "run_times": ["structure search with the learned potential PET-MAD and D3 (150 atoms): 327 s on 16 vCPUs (AMD EPYC).", "r²SCAN+rVV10 relaxation of a slab in our DFT code, 5 runs (60 to 150 atoms): 37 to 342 s each on 16 vCPUs (AMD EPYC).", "r²SCAN+rVV10 single point of a slab in our DFT code, 5 runs (60 to 150 atoms): 29 to 398 s each on 16 vCPUs (AMD EPYC).", "r²SCAN+rVV10 relaxation of the film that starts from the table's slab in our DFT code (90 atoms): 115 s on 16 vCPUs (Intel Xeon).", "r²SCAN+rVV10 single point of the film that starts from the table's slab in our DFT code (90 atoms): 146 s on 16 vCPUs (Intel Xeon)."]}